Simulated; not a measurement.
{"formula": "MgCdSe2", "space_group": "Cm", "property": "large polarons", "method": {"name": "r²SCAN+rVV10, by Fröhlich's model and Feynman's solution of it, from the band masses, the Born charges and the vibrations at Γ, with the response to a field in r²SCAN", "program": "dft", "known_error": "In our tests on six simple semiconductors and halides, the electrons' coupling lay within 20% of the value that follows from measurements in five (listed by Devreese, arXiv:cond-mat/0004497) and was half of it in CuCl (whose measured phonon we took from memory), and holes, edges of d or f bands and compounds of Pb, Bi or Po weren't tested."}, "notes": ["Spin–orbit coupling is left out. Where an edge is made of the levels of Se, other than s levels, it can change that carrier's mass severalfold, and the other values change with the mass.", "Masses are in electron masses, at the polar phonons' energy from each band edge, and α is the Fröhlich coupling. The model leaves out short-range forces, which can trap a carrier whatever its α.", "The remaining notes are on the crystal's structure and ground state.", "The gap in r²SCAN+rVV10 is typically 20 to 30% too narrow, by our tests."], "values": {"electron_frohlich_coupling": 0.601, "electron_polaron_binding_meV": 19, "electron_polaron_mass_m_e": 0.19, "hole_frohlich_coupling": 1.48, "hole_polaron_binding_meV": 47, "hole_polaron_mass_m_e": 1.6, "mean_longitudinal_polar_phonon_meV": 31}, "structure": {"cell": {"a": 15.682, "b": 4.265, "c": 7.363, "beta": 117.87}, "sites": [["Mg", "2a", 0, 0, 0], ["Mg", "2a", 0.2528, 0, 0.5879], ["Cd", "2a", 0.5027, 0, 0.5003], ["Cd", "2a", 0.7496, 0, 0.081], ["Se", "2a", 0.0674, 0, 0.392], ["Se", "2a", 0.3123, 0, 0.3175], ["Se", "2a", 0.5588, 0, 0.899], ["Se", "2a", 0.814, 0, 0.8071]], "relaxed_in": "r²SCAN+rVV10", "starting_structure": "a calculated one from the Alexandria database"}, "ground_state": {"method": "r²SCAN+rVV10", "program": "dft", "energy_above_hull_meV_per_atom": 12, "magnetic_order": "none"}, "notes_on_the_results": {"notes": ["ε∞ is 5.14 and ε₀ is 7.95, and 1/ε∞ − 1/ε₀, as a mean over directions, is 0.0688. The longitudinal polar modes that screen most lie between 23 and 40 meV.", "Electrons, at Γ: the conductivity mass is 0.17, and α uses ⟨√m⟩² = 0.17. Summed over the polar modes, α is 0.60, and with a mean phonon of 31 meV the length √(ħ/2mω) is 27.2 Å. The polaron is bound by 18.6 meV, and its mass is 0.19.", "Holes, at Γ: the conductivity mass is 1.2, and α uses ⟨√m⟩² = 1.0, over 2 bands. Summed over the polar modes, α is 1.48, and with a mean phonon of 31 meV the length √(ħ/2mω) is 11.0 Å. The polaron is bound by 46.7 meV, and its mass is 1.6. With the band's anisotropy, the coupling adds to the polaron's mass, to first order, as α = 1.69 would in a round band. By direction and band, the masses run from about 0.18 to 2.2 or more, so one mass stands for them only roughly.", "Each band within 0.12 eV of an edge is calculated out to 0.4 Å⁻¹ from it, and interpolated smoothly between the calculated directions. The conductivity mass is from the carriers' mean squared speed in those bands, by Boltzmann's weights. Their kT is set to two fifths of the phonons' energy, so that a parabolic band's current would be carried at that energy.", "For the coupling and the range of masses, a band is taken as a parabola in each direction, which understates α and the polaron's mass where it flattens further out. Where it doesn't reach the phonons' energy, the parabola is fitted where it comes nearest to that, and is rough. In the coupling, a split-off band counts by its Boltzmann factor at 300 K, or is left out if it's over 0.04 eV away and flat in some direction. A polaron's mass is the conductivity mass times the factor that Feynman's whole solution gives for the ellipsoid that best fits its band."]}, "run_times": {"this_property": ["r²SCAN+rVV10 finite-difference Γ-point phonons with their ground state (8 atoms, 64 k-points): 92 s on 16 vCPUs (AMD EPYC).", "r²SCAN DFPT permittivity and Born charges with their ground state (8 atoms, 64 k-points, 200-point k-mesh for the density and further k-points of its own for the field's response): 61 s on 16 vCPUs (AMD EPYC).", "r²SCAN+rVV10 single point with band energies (8 atoms, 48 k-points, bands at 105 k-points): 11 s on 16 vCPUs (AMD EPYC).", "Together these used 44 vCPU-minutes."]}}